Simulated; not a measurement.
{"formula": "K2RuOF4", "space_group": "Pbam", "property": "Mössbauer parameters", "of": {"nucleus": "99Ru"}, "method": {"name": "r²SCAN", "program": "dft", "known_error": "In our tests its isomer shifts missed 11 measured ones by 0.06 mm/s on average, of a range of 1.9."}, "notes": ["The parameters are for atoms at rest. Velocities are for the γ ray of 89.4 keV. The coupling is eQVzz, for the excited level's tabulated quadrupole moment Q of +231 mb (Stone, IAEA, INDC(NDS)-0833, 2021).", "The hyperfine field rests on the calculated magnetic order, leaves out its orbital and dipolar parts, which can be as large, and isn't given as a value. In our tests on two oxides, with parallel spins, it was 0.9 and 2.9 times the measured one.", "The isomer shift is against Ru metal, from the density at the nucleus by a straight line that is fitted to the measured shifts of 11 sites. Four of those are complex ions, which we calculated in salts of our own choice. We haven't compared this nucleus's calculated couplings with measured ones.", "The gradients are those of the magnetic state, whose order, uneven filling of the orbitals or slight distortion can give a site a gradient or an asymmetry that the structure's symmetry forbids.", "The gradient at Ru depends on how its open d shell is filled, which spin–orbit coupling, left out here, can change. In our tests on four salts of Fe with nearly degenerate d orbitals, the splittings were mostly 1.6 to 3 times too large.", "The remaining notes are on the crystal's structure and ground state.", "r²SCAN can choose the wrong magnetic order, or give one to a crystal that really has none."], "caution": "The crystal's structure or ground state is in some doubt; see the notes after the results.", "structure": {"cell": {"a": 6.397, "b": 10.439, "c": 3.654}, "sites": [["K", "4g", 0.0786, 0.3439, 0], ["Ru", "2b", 0, 0, 0.5], ["O", "2a", 0, 0, 0], ["F", "4h", 0.0935, 0.8163, 0.5], ["F", "4h", 0.1961, 0.5437, 0.5]], "relaxed_in": "r²SCAN", "starting_structure": "a guess, made by putting other elements into another crystal's structure, and relaxing or resizing it with learned potentials"}, "values": {"sites": {"Ru": {"isomer_shift_mm_per_s": -0.34, "quadrupole_coupling_mm_per_s": 0.14, "Vzz_1e21_V_per_m2": 1.85, "asymmetry": 0.33, "Vzz_axis": "at 90° to its shortest bond (to O)", "contact_hyperfine_field_T": null}}}, "ground_state": {"method": "r²SCAN", "program": "dft", "energy_above_hull_meV_per_atom": 0, "magnetic_order": "antiferromagnetic"}, "notes_on_the_results": {"notes": ["At Ru the calculation gives a contact hyperfine field of size 22.7 T.", "By Löwdin's projections, Ru's d orbitals hold 6.12 electrons, and dxy + dx²−y² − (dxz + dyz)/2 − dz² is −0.20, with z along the axis of Vzz. These counts move charge from anions to cations, so they compare only between sites with like neighbours, and to about 0.03 electron. A positive imbalance makes Vzz more positive, but uneven p orbitals, which aren't counted, often outweigh it.", "The remaining notes are on the crystal's structure and ground state.", "Without a U, the gap in r²SCAN of a compound with moments on an open d shell can be several times too narrow.", "The ground state leaves out spin–orbit coupling, which is strong on Ru, and can change or remove the moments, and with them the order and any gap."]}, "run_times": {"this_property": ["r²SCAN single point with electric field gradients (32 atoms, 108 k-points, spin-polarised): 42 s on 16 vCPUs (AMD EPYC).", "r²SCAN single point (32 atoms, 108 k-points, spin-polarised): 67 s on 16 vCPUs (Intel Xeon).", "Together these used 29 vCPU-minutes."]}}